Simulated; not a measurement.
{"material": "amorphous Si₆₁Al₂₇B₁₂ oxide", "nominal_atomic_percent": {"Al": 9.63, "B": 4.28, "O": 64.35, "Si": 21.75}, "how_its_cells_were_made": "The learned potential PET-MAD-S 1.6 cooled 6 melts of about 101 atoms (starting temperature 4400 to 4500 K) at 120 K/ps, with its pressure corrected to DFT's, to 45% of their starting temperature, and then to 300 K in a few ps. VASP, in r²SCAN+rVV10 without spin, then relaxed each glass's atoms and volume at 0 K. Springs kept the hot anions from pairing. So fast a quench leaves more disorder than a real glass has, and the composition may really crystallise or unmix.", "cell": "Number 5 of 6. One cell's values scatter about the glass's.", "atoms_in_the_cell": {"Al": 10, "B": 4, "O": 65, "Si": 22}, "structure": {"method": "A learned potential's quench, last relaxed in r²SCAN+rVV10 by our DFT code.", "cubic_cell_side_angstrom": 11.18, "positions_angstrom": {"Al": [[11.01, 6.65, 10.92], [0.04, 4.12, 1.31], [9.58, 10.39, 5.24], [9.99, 9.75, 10.21], [9.22, 4.57, 6.03], [2.55, 1.84, 2.74], [6.44, 3.72, 10.08], [5.01, 2.63, 1.39], [3.15, 9.39, 6.56], [2.77, 7.1, 7.73]], "B": [[2.55, 2.56, 10.99], [4.02, 3.26, 7.01], [4.31, 8.99, 3.78], [7.96, 8.13, 9.17]], "O": [[3.12, 3.84, 7.81], [7.78, 3.64, 6.02], [6.07, 2.17, 11.09], [2.91, 11.05, 6.88], [9.83, 2.45, 9.98], [5.66, 0.43, 4.93], [7.87, 0.87, 9.55], [11.03, 2.43, 1.08], [1.41, 7.16, 0.78], [0.65, 7.73, 4.77], [1.0, 1.59, 6.29], [4.02, 11.09, 0.39], [2.92, 0.72, 4.4], [5.7, 10.13, 7.07], [2.98, 6.08, 9.09], [4.86, 4.26, 9.77], [8.73, 6.99, 9.13], [9.93, 0.9, 4.93], [6.42, 6.6, 1.51], [2.76, 6.57, 6.07], [10.37, 7.69, 7.18], [6.79, 1.35, 7.0], [10.23, 6.97, 2.75], [11.05, 9.64, 8.88], [10.34, 5.3, 0.48], [10.93, 10.1, 6.31], [5.82, 4.03, 1.92], [1.72, 8.57, 7.36], [3.25, 2.66, 1.04], [4.52, 10.17, 3.08], [3.84, 6.36, 1.21], [2.36, 3.67, 10.24], [5.35, 3.6, 7.07], [2.37, 6.57, 3.31], [8.46, 1.53, 0.84], [9.21, 5.72, 4.78], [10.66, 8.42, 0.12], [10.52, 3.32, 5.46], [9.73, 5.12, 7.56], [8.23, 5.07, 2.41], [5.14, 9.91, 9.58], [4.5, 1.65, 2.83], [7.5, 3.17, 8.61], [10.6, 4.35, 3.05], [8.37, 9.25, 9.79], [9.64, 1.81, 7.46], [1.46, 2.82, 3.67], [1.03, 5.11, 5.0], [5.04, 8.64, 0.67], [9.7, 9.24, 3.98], [0.13, 6.48, 9.25], [10.34, 0.03, 11.09], [4.14, 8.33, 7.71], [7.38, 4.69, 11.09], [1.78, 9.78, 0.13], [4.77, 7.85, 3.19], [1.94, 0.46, 1.94], [7.95, 10.42, 5.82], [3.61, 2.32, 6.12], [0.67, 9.02, 2.49], [6.58, 10.82, 0.43], [6.71, 8.05, 8.53], [1.67, 4.72, 1.56], [3.68, 9.04, 4.97], [2.09, 1.32, 10.62]], "Si": [[5.5, 9.07, 8.27], [6.81, 2.95, 7.03], [7.27, 0.98, 11.08], [2.34, 6.13, 1.76], [6.6, 11.13, 6.18], [0.42, 3.84, 4.28], [3.36, 4.53, 9.27], [10.57, 1.74, 6.09], [10.0, 1.57, 0.21], [2.52, 1.12, 6.0], [2.41, 0.07, 0.48], [1.76, 6.55, 4.82], [0.87, 8.75, 0.94], [8.8, 2.03, 8.84], [6.96, 5.07, 1.42], [4.49, 0.39, 3.87], [0.1, 9.03, 7.43], [5.03, 7.37, 1.66], [10.04, 6.52, 8.25], [9.47, 5.63, 3.23], [10.86, 8.26, 3.57], [5.2, 10.07, 11.18]]}}, "density": {"method": "The volume that VASP's r²SCAN+rVV10 gave after the learned potential's quench.", "known_error": "It was 4% from the measured density (root mean square) in 45 oxide glasses and dense films.", "g_per_cm3": 2.34}, "thermal_conductivity": {"method": "Calculated by the harmonic theory of Allen and Feldman, in r²SCAN+rVV10 without spin, by our plane-wave PAW DFT code. That relaxed the cell's atoms again at its volume, to 0.003 eV/Å, and found its force constants by perturbation theory, at 500 eV and Γ. They were interpolated to 4×4×4 wavevectors, with the long-ranged forces of the Born charges. A mode's diffusivity sums its couplings to the others by the heat flux, and we gave that sum's delta function a Gaussian's standard deviation of 1.5 meV, which is four spacings of the lower half of the modes. The modes have Bose–Einstein statistics, and the structure is frozen at every temperature. Anharmonicity, the long free paths of sound waves, any electrons' heat and a film's interfaces are left out.", "known_error": "It usually reads low, and it failed its check on films. For about 55 bulk oxide glasses at room temperature, it gave a median 0.8 of the measured value, and 0.65 to 1.1 for eight in ten. About a quarter of those were measured as diffusivities, which we multiplied by our own heat capacities. For 19 oxide and nitride films the median was 0.8 too, but that range was 0.5 to 1.6, and it predicted the changes between one laboratory's films no better than assuming none. In–Zn and In–Ga–Zn oxides read 0.45 to 0.75, and no oxide of Hf or Zr could be checked. Other temperatures are nearly unchecked, and the cold values can be much lower still, as Si₃N₄'s was at 100 K.", "at_300_k_w_per_m_k": 0.887, "along_x_y_and_z_at_300_k_w_per_m_k": [0.918, 0.921, 0.822], "by_temperature_w_per_m_k": {"100 K": 0.422, "150 K": 0.601, "200 K": 0.727, "250 K": 0.819, "300 K": 0.887, "400 K": 0.98, "500 K": 1.04, "600 K": 1.07}}, "dielectric_response": {"method": "Perturbation theory in r²SCAN+rVV10 by our DFT code, on a shifted 2×2×2 mesh, with the ions' part from the harmonic modes at Γ. One soft mode can dominate that part in a cell.", "known_error": "These weren't themselves checked against measurements. In 356 oxide cells both constants were a median 2% above those of a method in VASP, whose static constant erred by about 25% against measured oxides. That one was 1.6 to 1.8 times too high for five of nine films with much La or Zr, and only 0.4 to 0.6 of the four highest measured constants, those of Nb₂O₅, SrTa₂O₆, LaLuO₃ and a bismuth borate.", "electronic_dielectric_constant": 2.26, "static_dielectric_constant": 4.57, "mean_born_charges_e": {"Al": 2.69, "B": 2.17, "O": -1.63, "Si": 3.21}}, "run_times": ["r²SCAN+rVV10 relaxation, perturbation theory with a field and Allen–Feldman sums in our DFT code (101 atoms): 425 s on 16 vCPUs (AMD EPYC)."]}